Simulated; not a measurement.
{"formula": "FeRhPt", "space_group": "Cmcm", "property": "relaxed structure and formation energy", "method": {"name": "r²SCAN", "program": "dft", "known_error": "On magnetic metals in our tests, it missed measured formation enthalpies by 0.08 eV per atom and volumes by 2% on average. Its competing phases and elements may have used any of our builds. Put on one zero, their energies agreed within 0.13 meV per atom in nine of ten, but about one magnetic run in fifty ended in another state."}, "notes": ["A learned potential took the relaxation's first steps, and DFT finished it. No distortion of lower symmetry was looked for, except any that an order of spins or orbitals brings, so the crystal may be unstable against one.", "The values with spin–orbit coupling rest on a further run, with no atom moved and the spins started along c. All the others leave it out.", "The hull is built from a list of measured and predicted phases of these elements, in the same method. Most of those were relaxed by a learned potential and then loosely by DFT, which in a few left the potential's cell as it was.", "In our tests the cohesive energies of 22 transition metals missed by 0.4 eV per atom on average, and a compound carries its elements' errors in proportion.", "The states at the Fermi level are averaged over about 0.1 eV.", "The formation energy is relative to ferromagnetic bcc Fe, fcc Rh and fcc Pt.", "Our list of phases has no other structure of this formula, so none was compared.", "r²SCAN puts the magnetic metals Cr, Fe and Co too low in energy beside many of their compounds, so one that has been made can seem unstable, most of all where that element is among its competing phases. In our tests, the formation energies of CoSb, Co₂P, Zr₂Co, HfCo₂, FeGe, FeSi and Cr₃Si lay about 0.1 to 0.2 eV per atom above measured ones, but those of Pt's alloys with Cr or Fe (CrPt₃, FePt, FePt₃ and Fe₃Pt) lay about as far below.", "The magnetic orders were compared without spin–orbit coupling, which is strong on Rh, and can change which is lowest.", "r²SCAN can give a metal moments that are too large, or that the real one lacks, and can choose the wrong order."], "structure": {"cell": {"a": 3.662, "b": 11.748, "c": 3.914}, "sites": [["Fe", "4c", 0, 0.0837, 0.25], ["Rh", "4c", 0, 0.4207, 0.25], ["Pt", "4c", 0, 0.7447, 0.25]], "relaxed_in": "r²SCAN", "before_relaxation": {"source": "a calculated one from the Alexandria database", "space_group": "Cmcm", "cell": {"a": 3.754, "b": 11.657, "c": 3.899}, "sites": [["Fe", "4c", 0, 0.083, 0.25], ["Rh", "4c", 0, 0.4217, 0.25], ["Pt", "4c", 0, 0.7474, 0.25]]}}, "values": {"formation_energy_eV_per_atom": -0.204, "energy_above_hull_meV_per_atom": 54, "cohesive_energy_eV_per_atom": 5.47, "band_gap_eV": 0.0, "states_at_fermi_level_per_eV_per_atom": 0.62, "unenhanced_sommerfeld_coefficient_mJ_per_K2_per_mol_of_atoms": 1.46, "density_g_per_cm3": 13.96, "volume_Å3_per_atom": 14.03, "magnetic_order": "ferromagnetic", "kind_of_order_is_decided_in_this_method": true, "net_moment_μB_per_formula_unit": 4.26, "formation_energy_with_spin_orbit_eV_per_atom": -0.198, "band_gap_with_spin_orbit_eV": 0.0, "states_at_fermi_level_with_spin_orbit_per_eV_per_atom": 0.63, "dimensions_of_bonding": 3, "is_polar": false, "nearest_neighbours_Å": {"Fe–Pt": 2.63, "Fe–Rh": 2.65}, "neighbours": {"Fe": "4 Pt (2 at 2.63 and 2 at 2.81 Å), 6 Rh (2 at 2.65 and 4 at 2.68 Å) and 2 Fe at 2.77 Å [cuboctahedron]", "Rh": "6 Fe (2 at 2.65 and 4 at 2.68 Å), 2 Rh at 2.70 Å and 4 Pt at 2.76 Å [cuboctahedron]", "Pt": "4 Fe (2 at 2.63 and 2 at 2.81 Å), 4 Pt at 2.68 Å and 4 Rh at 2.76 Å [cuboctahedron]"}, "lowest_mixture_of_other_formulas": [{"formula": "FeRhPt2", "space_group": "P4/mmm", "share_of_atoms": 0.667, "formation_energy_eV_per_atom": -0.27, "structure_is_from": "OQMD"}, {"formula": "FeRh", "space_group": "Pm-3m", "share_of_atoms": 0.333, "formation_energy_eV_per_atom": -0.235, "structure_is_from": "the Materials Project"}], "energy_above_that_mixture_meV_per_atom": 54}, "run_times": {"relaxation_and_ground_state": ["The learned potential PET-OMat, first guess at the structure, which DFT may not use (6 atoms): 11 s on 4 vCPUs (AMD EPYC).", "r²SCAN single point, 8 runs (6 atoms): from 8 s (120 k-points, spin-polarised) to 33 s (1,080 k-points, spin-polarised) on 4 vCPUs, summing to 2.9 min.", "r²SCAN single point, 8 runs (12 atoms, spin-polarised): from 7 s (288 k-points, light settings) to 39 s (270 k-points, light settings) on 16 vCPUs, summing to 2.4 min.", "r²SCAN relaxation, 4 runs (spin-polarised): from 8 s (6 atoms, 480 k-points, 6 steps) to 26 s (12 atoms, 245 k-points, 6 steps) on 16 vCPUs (AMD EPYC), summing to 69 s.", "r²SCAN single point with band energies (6 atoms, 1,080 k-points, bands at 375 k-points, spin-polarised): 18 s on 16 vCPUs (AMD EPYC).", "r²SCAN single point with density of states (6 atoms, 288 k-points, 2,304-point k-mesh for the density of states, spin-polarised): 8 s on 16 vCPUs (AMD EPYC).", "r²SCAN+SOC single point with density of states (6 atoms, 288 k-points, 2,304-point k-mesh for the density of states): 35 s on 16 vCPUs (AMD EPYC).", "Together these used 85 vCPU-minutes."]}}